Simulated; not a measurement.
{"formula": "InAl3As4", "space_group": "P-43m", "property": "refractive index and optical absorption", "method": {"name": "r²SCAN by independent particles, moved to HSE06's gap, without excitons, local fields, phonons or spin–orbit coupling", "program": "dft", "known_error": "In our tests on 54 crystals with direct gaps over 1.2 eV, it missed the refractive index measured below the gap by 3% on average, while Abbe numbers were about a quarter too high, and absorption near the edge was often only half the measured."}, "notes": ["The onsets share the error of HSE06's gap. In our tests on 150 semiconductors to which it gave 1 to 4 eV, HSE06 missed the measured gap by 0.3 eV on average, and was up to about 1 eV too narrow in ionic ones.", "The remaining notes are on the crystal's structure and ground state.", "The gap in r²SCAN is typically 20 to 30% too narrow, by our tests."], "caution": "Some of these results are doubtful; see the notes after them.", "values": {"refractive_index_at_long_wavelengths": 2.94, "electronic_permittivity": 8.65, "refractive_index_at_589_nm": 3.33, "abbe_number": null, "onset_of_direct_absorption_at_1_per_μm_eV": 2.18, "onset_above_band_gap_eV": 0.0, "onset_of_direct_absorption_at_10_per_μm_eV": 3.04, "direct_absorption_at_589_nm_per_μm": 0, "efficiency_of_an_ideal_solar_cell_0.5_μm_thick_by_direct_absorption_percent": 18.0}, "structure": {"cell": {"a": 5.78}, "sites": [["In", "1a", 0, 0, 0], ["Al", "3c", 0, 0.5, 0.5], ["As", "4e", 0.2606, 0.2606, 0.2606]], "relaxed_in": "r²SCAN", "starting_structure": "an ordered model of a disordered alloy, made by putting other elements into a structure from the Materials Project or the Crystallography Open Database and relaxing it with the learned potential PET-OMat"}, "ground_state": {"method": "r²SCAN", "program": "dft", "energy_above_hull_meV_per_atom": 11, "magnetic_order": "none"}, "notes_on_the_results": {"notes": ["Every transition is moved up by 0.30 eV, which makes the least direct gap 2.18 eV, as in HSE06. That is also its band gap.", "The transition across r²SCAN's least direct gap, at Γ, is allowed: its Kane energy 2|p|²/m is 12.97 eV, as a mean over polarisations. That is summed over the 3 transitions within about 0.03 eV of the lowest.", "Up to 9 eV, the mean ε₂, smoothed, has a peak of 28 at 4.7 eV.", "The index rises by 0.3001 from 656 to 486 nm, for an Abbe number of 7.8, which doesn't count, since the crystal absorbs at or near those wavelengths.", "Sunlight (AM1.5G) offers 10.9 mA/cm² above the band gap of 2.18 eV, of which a film 500 nm thick on a mirror, with no reflection at its front, absorbs 10.4. With only the radiative loss of a perfect absorber with that gap, a film's efficiency would be 18.0%.", "Spin–orbit coupling, which is left out, narrows the least direct gap by 0.12 eV, and may move the onsets by as much. The absorption at 589 nm could then be much stronger."]}, "run_times": {"this_property": ["HSE06 single point (8 atoms, 54 k-points): 10 s on 16 vCPUs (AMD EPYC).", "r²SCAN single point with independent-particle optics, 2 runs (8 atoms, 5×5×5 k-mesh): 7 s (1 k-point for the optics, 15 empty bands) and 52 s (36 empty bands) on 4 vCPUs (AMD EPYC).", "Together these used 6.6 vCPU-minutes."]}}